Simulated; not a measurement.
{"material": "amorphous Sc₀.₈Ti₀.₂O₁.₆ on Si", "family": "amorphous insulators on silicon, germanium and other cubic channels", "design": {"channel": "Si", "host": "Sc", "guest": "Ti", "share": 0.2, "nitrogen": 0}, "what": "one cell of amorphous Sc₀.₈Ti₀.₂O₁.₆", "formula": "Sc32Ti8O64", "method": "Quenched from the melt with the learned potential PET-MAD, which also gave the vibrations, and relaxed with its cell in r²SCAN (our DFT code). The gap with vibrations is from one snapshot, so its difference from the gap at rest is noisy. A gap is at Γ. It passes over one filled level for every 20 anions, and up to as many empty ones that are spread over fewer than ten atoms. The optical permittivity is from r²SCAN in VASP.", "check_against_measurements": {"summary": "This method failed its check, against internal photoemission from one group on 12 channels and photoemission from seven groups on silicon. Between channels, a change in the insulator's conduction edge over the channel's valence edge was 0.68 eV off (root mean square), where 0.5 was allowed and predicting no change gives 0.70. A change of insulator was 0.69 eV off for electrons, against 0.64, and 0.87 for holes, against 0.92. Without silica, both were about twice as far off as predicting no change. Against internal photoemission, the conduction edges of insulators other than silica lay 0.5 eV too low on silicon, on average, and 0.5 eV too high on germanium. Barriers for holes were 0.7 eV too high on average, and Al₂O₃'s and HfO₂'s on silicon 0.9 to 2.3 eV too high. Nine of the alloy channels weren't compared, SiGe among them. The channel's gap, which the barrier for electrons subtracts, is unchecked, as are the density, the permittivity and the bonds.", "properties": {}}, "caveats": ["By our own rule, a cell is partly crystallised if its cations' strongest Bragg peak is over half a perfect crystal's. Glassy ones have 0.15 to 0.4 of it, and some lie between.", "The hybrid's gaps of these glasses can miss those of real films by about 2 eV either way. Silica's is 9.9 eV against a measured 8.9 (Afanas'ev and Stesmans, 2000)."], "quench_ps": 13.8, "partly_crystallised": false, "density_g_cm3": 3.583, "optical_permittivity_zz": 4.153, "gap_ev": {"r2scan": 3.95, "hse06": 5.202, "dielectric_dependent_pbe0": 5.881, "dielectric_dependent_pbe0_with_vibrations": 5.617}, "cations": {"Sc": {"anions_around": 5.844, "median_bond_angstrom": 2.112}, "Ti": {"anions_around": 5.375, "median_bond_angstrom": 1.908}}, "largest_force_left_ev_angstrom": 0.026, "structure_from_learned_potential": {"lattice_angstrom": [[11.01, 0.0, 0.0], [0.0, 11.01, 0.0], [0.0, 0.0, 11.01]], "sites_fractional": [["O", 0.8623, 0.1611, 0.2467], ["Sc", 0.7839, 0.1276, 0.4209], ["Sc", 0.3503, 0.0273, 0.7756], ["O", 0.3191, 0.6565, 0.2254], ["Sc", 0.6014, 0.8708, 0.9406], ["O", 0.578, 0.5294, 0.7795], ["O", 0.6654, 0.2785, 0.3625], ["Sc", 0.2372, 0.504, 0.1635], ["O", 0.5403, 0.7157, 0.6229], ["O", 0.3776, 0.1623, 0.1131], ["Sc", 0.2205, 0.1796, 0.4966], ["O", 0.1186, 0.1693, 0.3311], ["O", 0.0131, 0.6438, 0.8119], ["O", 0.5268, 0.3181, 0.6625], ["Ti", 0.0248, 0.9877, 0.5868], ["Sc", 0.0579, 0.0307, 0.8874], ["O", 0.4581, 0.9843, 0.6407], ["O", 0.4092, 0.3854, 0.2164], ["Sc", 0.6097, 0.8974, 0.6076], ["O", 0.2717, 0.6738, 0.8372], ["O", 0.3898, 0.5273, 0.0339], ["Sc", 0.2551, 0.7694, 0.3498], ["O", 0.1067, 0.6623, 0.4088], ["Ti", 0.4016, 0.3031, 0.7694], ["O", 0.7039, 0.9467, 0.2502], ["O", 0.4174, 0.8226, 0.3976], ["O", 0.3213, 0.4432, 0.7858], ["O", 0.6342, 0.4899, 0.1293], ["O", 0.3923, 0.2067, 0.4357], ["O", 0.1102, 0.209, 0.8942], ["Sc", 0.7579, 0.3274, 0.1991], ["Sc", 0.5265, 0.1435, 0.9757], ["Sc", 0.8721, 0.8135, 0.7919], ["O", 0.6076, 0.1602, 0.8134], ["O", 0.6476, 0.8286, 0.4403], ["O", 0.8862, 0.6918, 0.4145], ["O", 0.4741, 0.8558, 0.1386], ["Sc", 0.7711, 0.4096, 0.4703], ["O", 0.7997, 0.6769, 0.6842], ["Sc", 0.4291, 0.5868, 0.8643], ["Ti", 0.544, 0.8946, 0.2982], ["O", 0.1576, 0.6075, 0.6166], ["O", 0.6959, 0.8998, 0.7784], ["O", 0.5111, 0.3442, 0.9181], ["O", 0.8079, 0.7663, 0.9601], ["Sc", 0.9984, 0.3097, 0.6219], ["Sc", 0.0301, 0.3026, 0.2404], ["O", 0.6018, 0.251, 0.1213], ["Ti", 0.5058, 0.3993, 0.0831], ["Sc", 0.7732, 0.7803, 0.303], ["Sc", 0.5144, 0.6704, 0.4411], ["O", 0.8307, 0.25, 0.7961], ["Sc", 0.4768, 0.6727, 0.1386], ["Sc", 0.6666, 0.3468, 0.7934], ["O", 0.4473, 0.9689, 0.9254], ["Sc", 0.0628, 0.9977, 0.3176], ["O", 0.5999, 0.7036, 0.2654], ["O", 0.3322, 0.1848, 0.6652], ["Sc", 0.9475, 0.2915, 0.9286], ["Ti", 0.654, 0.5936, 0.6482], ["O", 0.658, 0.0658, 0.5347], ["O", 0.1675, 0.3572, 0.541], ["O", 0.8441, 0.6578, 0.1697], ["O", 0.073, 0.1462, 0.6165], ["Sc", 0.975, 0.7592, 0.0673], ["Sc", 0.3379, 0.9832, 0.1397], ["O", 0.7923, 0.4733, 0.91], ["O", 0.0829, 0.6198, 0.1312], ["Sc", 0.5025, 0.1564, 0.5714], ["O", 0.1857, 0.958, 0.7613], ["O", 0.0352, 0.8488, 0.9172], ["Sc", 0.8849, 0.5228, 0.7628], ["Sc", 0.4788, 0.2221, 0.2785], ["Ti", 0.9895, 0.6652, 0.5418], ["Sc", 0.772, 0.0793, 0.8329], ["Sc", 0.8211, 0.0282, 0.1281], ["Sc", 0.9783, 0.5783, 0.2801], ["O", 0.2077, 0.9064, 0.2452], ["O", 0.3449, 0.5689, 0.4535], ["O", 0.1297, 0.4529, 0.3122], ["O", 0.6793, 0.0234, 0.0025], ["Sc", 0.1601, 0.5266, 0.7766], ["O", 0.9414, 0.8965, 0.19], ["O", 0.9052, 0.0994, 0.9742], ["Sc", 0.7355, 0.6054, 0.0199], ["O", 0.4663, 0.0361, 0.2833], ["O", 0.1842, 0.0439, 0.0399], ["O", 0.8648, 0.2573, 0.5136], ["O", 0.1552, 0.9695, 0.4811], ["Sc", 0.1426, 0.7832, 0.7789], ["O", 0.7527, 0.4384, 0.6576], ["O", 0.9234, 0.9935, 0.7477], ["O", 0.9116, 0.3387, 0.0976], ["O", 0.3514, 0.1846, 0.8883], ["Ti", 0.2302, 0.2005, 0.0145], ["O", 0.5634, 0.6895, 0.9709], ["O", 0.875, 0.4256, 0.3139], ["Ti", 0.1986, 0.5126, 0.4741], ["O", 0.9223, 0.9966, 0.4569], ["O", 0.9509, 0.5034, 0.5618], ["O", 0.011, 0.8102, 0.6348], ["O", 0.1678, 0.329, 0.1049], ["O", 0.0239, 0.4021, 0.7847], ["O", 0.6407, 0.5449, 0.4853]]}, "structure_after_r2scan": {"lattice_angstrom": [[10.714, 0.131, -0.385], [0.131, 11.136, -0.371], [-0.385, -0.371, 11.081]], "sites_fractional": [["O", 0.8934, 0.1425, 0.2633], ["Sc", 0.7829, 0.1207, 0.4251], ["Sc", 0.3451, 0.02, 0.7511], ["O", 0.3079, 0.6731, 0.2233], ["Sc", 0.6082, 0.8526, 0.9096], ["O", 0.5779, 0.538, 0.771], ["O", 0.675, 0.2759, 0.3605], ["Sc", 0.2452, 0.5111, 0.1636], ["O", 0.547, 0.7237, 0.6013], ["O", 0.3692, 0.17, 0.1253], ["Sc", 0.2244, 0.2313, 0.5034], ["O", 0.1496, 0.1561, 0.3265], ["O", 0.0279, 0.6324, 0.7947], ["O", 0.5384, 0.2993, 0.6741], ["Ti", 0.0428, 0.9728, 0.5923], ["Sc", 0.0532, 0.0176, 0.8957], ["O", 0.4583, 0.9866, 0.6204], ["O", 0.4135, 0.4005, 0.2175], ["Sc", 0.6163, 0.8998, 0.5969], ["O", 0.2819, 0.6498, 0.8227], ["O", 0.3905, 0.5379, 0.0465], ["Sc", 0.2448, 0.7845, 0.3633], ["O", 0.1056, 0.6557, 0.3928], ["Ti", 0.4203, 0.2822, 0.7831], ["O", 0.6976, 0.9734, 0.2678], ["O", 0.4204, 0.8364, 0.3942], ["O", 0.3176, 0.4129, 0.7946], ["O", 0.662, 0.4766, 0.1345], ["O", 0.3909, 0.2579, 0.4412], ["O", 0.0911, 0.1976, 0.8831], ["Sc", 0.758, 0.3232, 0.2034], ["Sc", 0.5114, 0.1079, 0.9944], ["Sc", 0.8744, 0.8035, 0.7938], ["O", 0.594, 0.171, 0.8526], ["O", 0.6561, 0.832, 0.4307], ["O", 0.8836, 0.6927, 0.3984], ["O", 0.4338, 0.904, 0.1545], ["Sc", 0.794, 0.4068, 0.4798], ["O", 0.7844, 0.6713, 0.6967], ["Sc", 0.4307, 0.5568, 0.871], ["Ti", 0.5358, 0.9175, 0.3063], ["O", 0.1658, 0.6356, 0.6028], ["O", 0.7104, 0.9069, 0.7704], ["O", 0.5235, 0.3839, 0.9195], ["O", 0.8058, 0.7535, 0.9507], ["Sc", 0.968, 0.2198, 0.6922], ["Sc", 0.0387, 0.2892, 0.2407], ["O", 0.593, 0.2504, 0.1209], ["Ti", 0.5143, 0.4089, 0.0889], ["Sc", 0.7757, 0.7947, 0.293], ["Sc", 0.5284, 0.6777, 0.4143], ["O", 0.8334, 0.2483, 0.8234], ["Sc", 0.4414, 0.7201, 0.1217], ["Sc", 0.6752, 0.3592, 0.8017], ["O", 0.452, 0.9479, 0.8845], ["Sc", 0.0415, 0.0003, 0.3286], ["O", 0.5886, 0.7287, 0.2385], ["O", 0.3369, 0.1824, 0.6588], ["Sc", 0.9672, 0.3366, 0.9448], ["Ti", 0.6433, 0.591, 0.6377], ["O", 0.6647, 0.0689, 0.5428], ["O", 0.1939, 0.4019, 0.5594], ["O", 0.8401, 0.661, 0.1614], ["O", 0.0996, 0.1311, 0.5943], ["Sc", 0.975, 0.754, 0.0663], ["Sc", 0.2964, 0.0271, 0.204], ["O", 0.8184, 0.4773, 0.9116], ["O", 0.0721, 0.6045, 0.123], ["Sc", 0.4975, 0.152, 0.5543], ["O", 0.1772, 0.9444, 0.7509], ["O", 0.0392, 0.8359, 0.9151], ["Sc", 0.8918, 0.5214, 0.7498], ["Sc", 0.482, 0.2475, 0.2882], ["Ti", 0.9938, 0.673, 0.5317], ["Sc", 0.7641, 0.0807, 0.8448], ["Sc", 0.8149, 0.0219, 0.1342], ["Sc", 0.9731, 0.5713, 0.2703], ["O", 0.1781, 0.9041, 0.2472], ["O", 0.3588, 0.5907, 0.4422], ["O", 0.1463, 0.4432, 0.3076], ["O", 0.6645, 0.9976, 0.0107], ["Sc", 0.1657, 0.5003, 0.7256], ["O", 0.923, 0.8859, 0.1974], ["O", 0.8937, 0.046, 0.9773], ["Sc", 0.7282, 0.6045, 0.0178], ["O", 0.4605, 0.0655, 0.3333], ["O", 0.1703, 0.0594, 0.0529], ["O", 0.8726, 0.2489, 0.5334], ["O", 0.144, 0.9071, 0.4785], ["Sc", 0.1515, 0.7625, 0.7728], ["O", 0.7494, 0.4314, 0.657], ["O", 0.9323, 0.0357, 0.7356], ["O", 0.9034, 0.3029, 0.0996], ["O", 0.3498, 0.173, 0.8914], ["Ti", 0.2254, 0.2016, 0.0083], ["O", 0.5548, 0.6933, 0.9742], ["O", 0.8931, 0.4121, 0.3159], ["Ti", 0.2146, 0.5292, 0.4596], ["O", 0.9198, 0.9917, 0.4644], ["O", 0.9435, 0.5256, 0.5597], ["O", 0.9877, 0.81, 0.6424], ["O", 0.1496, 0.3361, 0.0821], ["O", 0.0258, 0.3891, 0.7703], ["O", 0.6482, 0.5416, 0.4711]]}, "run_times": ["r²SCAN and HSE06 on the channel's crystal in our DFT code (8 atoms): 26 s on 16 vCPUs (Intel Xeon).", "melt, quench and vibrations of the glass with PET-MAD, 6 runs (104 atoms): 1,713 to 5,032 s each on 4 vCPUs (AMD EPYC).", "r²SCAN relaxation of the glass in our DFT code, 6 runs (104 atoms): 136 to 363 s each on 16 vCPUs (AMD EPYC).", "levels of the glass in our DFT code, once with HSE06 and twice with dielectric-dependent PBE0, 6 runs (104 atoms): 237 to 515 s each on 16 vCPUs (AMD EPYC, Intel Xeon).", "melt and quench of the insulator on the channel with PET-MAD, 10 runs (221 atoms): 498 to 1,504 s each on 16 vCPUs (AMD EPYC, Intel Xeon).", "r²SCAN relaxation of the stack in our DFT code, 10 runs (221 atoms): 108 to 782 s each on 16 vCPUs (AMD EPYC, Intel Xeon)."]}